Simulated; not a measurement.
{"material": "CrB on Ge(001)", "family": "metallic compounds on silicon and germanium", "design": {"semiconductor": "Ge", "face": "(001)", "contact": "CrB"}, "name": "CrB on Ge(001)", "semiconductor": "Ge", "semiconductor_face": "(001)", "contact": "CrB", "contact_structure": "relaxed from COD 9008948", "contact_space_group": "Cmcm", "spin": "none, so any magnetic order is left out", "terminating_element": null, "segregated_element": null, "method": "Periodic cells of alternating semiconductor and contact, each with two interfaces and its own orientation of the contact, which takes the strain. The learned potential PET-MAD chose each cell's endings and arrangement. Our DFT code then relaxed all but the semiconductor's middle in r²SCAN (PAW, 480 eV). A barrier joins r²SCAN's Fermi level to the bulk's HSE06 band edges through the electrostatic potential in that middle, with spin–orbit coupling in the valence edge. It and the interface energy are means of the cell's two interfaces. The interface energy is against the bulk semiconductor and the strained contact, whose strain energy is the learned potential's, at the chemical potentials given, which are in the middle of any range that is left free, and against the pure element for any added atoms. That with no reservoir has each cell at the potentials that favour it least, of those that the two crystals allow. A relaxation has settled once its forces are under 0.12 eV/Å and the next step promises under 0.03 eV, or once they are under 0.35 eV/Å and two steps have gained under 0.03 eV.", "check_against_measurements": {"summary": "This method failed its comparison with measurements on such contacts. Against published barriers of 12 compound contacts on Si and Ge, half of them sputtered nitrides and most with one reading, it was 0.30 eV off (root mean square). The difference between two contacts was 0.36 eV off, which is worse than the 0.26 eV of predicting none, and had the right sign in only 7 of 18 pairs that differ by 0.2 eV or more. Three of the nitrides, including the worst miss, had an amorphous layer at the interface, which the calculation lacks, but it fails without them too. SiGe and interface energies are unchecked. So these values are this method's, and aren't known to be a real contact's.", "properties": {}}, "known_limit": "In the comparison with measurements, six of the seven contacts on Ge whose electron barriers were calculated under 0.35 eV measure 0.49 to 0.60 eV. So a low calculated electron barrier on Ge, or a high one for holes, is probably not a real contact's.", "notes": ["every interface is clean and at 0 K; the search lets the outer 3 to 4 Å of each crystal mix, which for a reactive metal can take up most or all of the contact, as that may be only 11 Å thick", "the search is short and can miss the lowest arrangement, and the barriers have no image lowering or band bending", "the k-mesh is shifted to leave out the zone's centre, so states at a band's very edge aren't sampled; a negative barrier means that the Fermi level lies in the band, and its size is rough", "VASP supplied the band edges' small steps from the k-mesh to the true extrema, and the spin–orbit shift"], "caution": "Some of these results are doubtful; see the notes after them.", "electron_barrier_eV": 0.56, "hole_barrier_eV": 0.09, "hse06_band_gap_eV": 0.65, "interface_energy_J_per_m2": 1.94, "interface_energy_with_no_reservoir_J_per_m2": 1.96, "values_are": "means over the cells", "cells_without_a_result": 0, "barrier_standard_error_eV": 0.08, "barrier_standard_error_is": "from the 0.14 eV by which such a contact's cells usually scatter", "chemical_potentials_against_the_elements_eV": {"Ge": 0.0, "Cr": -0.54, "B": -0.54}, "cells": [{"contact_face": "(010)", "contact_strains_percent": [-2.2, -2.3], "area_angstrom2": 64.4, "formula": "B64Cr64Ge68", "electron_barrier_eV": 0.46, "hole_barrier_eV": 0.19, "interface_energy_J_per_m2": 1.85, "rough_electron_barriers_at_the_semiconductors_upper_and_lower_faces_from_the_field_in_its_middle_eV": [0.31, 0.61], "k_mesh": [4, 4, 1], "largest_force_eV_per_angstrom": 0.051, "relaxation_settled": true, "thickest_mixed_layer_angstrom": 0.0, "contact_atoms": 128, "contact_atoms_over_3.6_angstrom_from_the_semiconductors": 80, "structure_from_the_learned_potential": {"lattice_angstrom": [[8.027, 0.0, 0.0], [0.0, 8.027, 0.0], [-4.028, 2.003, 39.515]], "species": ["Cr", "Cr", "Cr", "Cr", "Cr", "Cr", "Cr", "Cr", "B", "B", "B", "B", "B", "B", "B", "B", "B", "B", "B", "B", "B", "B", "B", "B", "Cr", "Cr", "Cr", "Cr", "Cr", "Cr", "Cr", "Cr", "Ge", "Ge", "Ge", "Ge", "Ge", "Ge", "Ge", "Ge", "Ge", "Ge", "Ge", "Ge", "Ge", "Ge", "Ge", "Ge", "Ge", "Ge", "Ge", "Ge", "Ge", "Ge", "Ge", "Ge", "Ge", "Ge", "Ge", "Ge", "Ge", "Ge", "Ge", "Ge", "Ge", "Ge", "Ge", "Ge", "Ge", "Ge", "Ge", "Ge", "Ge", "Ge", "Ge", "Ge", "Ge", "Ge", "Ge", "Ge", "Ge", "Ge", "Ge", "Ge", "Ge", "Ge", "Ge", "Ge", "Ge", "Ge", "Ge", "Ge", "Ge", "Ge", "Ge", "Ge", "Ge", "Ge", "Ge", "Ge", "Cr", "Cr", "Cr", "Cr", "Cr", "Cr", "Cr", "Cr", "B", "B", "B", "B", "B", "B", "B", "B", "B", "B", "B", "B", "B", "B", "B", "B", "Cr", "Cr", "Cr", "Cr", "Cr", "Cr", "Cr", "Cr", "Cr", "Cr", "Cr", "Cr", "Cr", "Cr", "Cr", "Cr", "B", "B", "B", "B", "B", "B", "B", "B", "B", "B", "B", "B", "B", "B", "B", "B", "Cr", "Cr", "Cr", "Cr", "Cr", "Cr", "Cr", "Cr", "Cr", "Cr", "Cr", "Cr", "Cr", "Cr", "Cr", "Cr", "B", "B", "B", "B", "B", "B", "B", "B", "B", "B", "B", "B", "B", "B", "B", "B", "Cr", "Cr", "Cr", "Cr", "Cr", "Cr", "Cr", "Cr"], "cartesian_positions_angstrom": [[7.033, 7.032, -16.209], [3.019, 3.019, -16.209], [5.024, 1.008, -16.209], [1.011, 5.022, -16.209], [5.024, 5.023, -16.207], [1.01, 1.01, -16.207], [3.02, 7.031, -16.207], [7.033, 3.017, -16.207], [3.023, 1.004, -15.552], [5.021, 3.022, -15.552], [1.007, 7.036, -15.552], [7.036, 5.017, -15.552], [7.036, 1.005, -15.55], [5.021, 7.034, -15.55], [3.023, 5.019, -15.55], [1.007, 3.021, -15.55], [6.028, 2.014, -14.589], [2.014, 6.027, -14.589], [2.017, 2.013, -14.589], [6.03, 6.027, -14.589], [4.022, 8.033, -14.535], [8.035, 8.034, -14.535], [8.035, 4.02, -14.535], [4.022, 4.02, -14.535], [8.036, 6.027, -13.911], [4.023, 2.014, -13.911], [6.03, 4.02, -13.898], [2.016, 8.034, -13.898], [6.029, 8.034, -13.899], [2.016, 4.021, -13.899], [8.036, 2.013, -13.898], [4.023, 6.027, -13.898], [6.005, 2.017, -12.263], [1.991, 6.03, -12.263], [6.053, 6.03, -12.264], [2.04, 2.016, -12.264], [8.035, 3.989, -12.075], [4.022, 8.002, -12.075], [8.032, 0.043, -12.075], [4.019, 4.057, -12.075], [1.304, 6.026, -9.843], [5.317, 2.013, -9.843], [6.734, 6.028, -9.84], [2.721, 2.014, -9.841], [6.027, 8.034, -8.563], [2.014, 4.021, -8.563], [6.027, 4.02, -8.564], [2.014, 8.033, -8.564], [8.032, 3.937, -7.121], [8.033, 0.084, -7.121], [4.019, 7.95, -7.121], [4.019, 4.097, -7.121], [4.014, 6.024, -5.637], [4.015, 2.01, -5.733], [0.002, 6.023, -5.733], [0.001, 2.011, -5.638], [6.02, 2.007, -4.257], [6.02, 6.02, -4.257], [2.007, 2.007, -4.257], [2.007, 6.02, -4.257], [6.02, 4.013, -2.838], [6.02, 8.027, -2.838], [2.007, 4.013, -2.838], [2.007, 8.027, -2.838], [0.0, 0.0, -1.419], [0.0, 4.013, -1.419], [4.013, 0.0, -1.419], [4.013, 4.013, -1.419], [0.0, 2.007, 0.0], [0.0, 6.02, 0.0], [4.013, 2.007, 0.0], [4.013, 6.02, 0.0], [2.007, 6.02, 1.419], [2.007, 2.007, 1.419], [6.02, 6.02, 1.419], [6.02, 2.007, 1.419], [2.007, 8.027, 2.838], [2.007, 4.013, 2.838], [6.02, 8.027, 2.838], [6.02, 4.013, 2.838], [4.013, 4.013, 4.257], [4.013, 0.0, 4.257], [8.027, 4.013, 4.257], [8.027, 0.0, 4.257], [4.009, 6.02, 5.687], [4.009, 2.006, 5.687], [8.023, 6.02, 5.687], [8.023, 2.006, 5.687], [2.002, 6.014, 7.114], [6.015, 2.0, 7.114], [2.002, 2.0, 7.114], [6.015, 6.014, 7.114], [2.001, 4.006, 8.522], [6.014, 4.006, 8.522], [2.001, 8.02, 8.522], [6.014, 8.02, 8.522], [4.003, 0.005, 9.954], [8.016, 4.018, 9.954], [4.003, 4.018, 9.954], [8.016, 0.005, 9.954], [1.998, 4.016, 11.485], [1.998, 0.002, 11.485], [6.011, 0.002, 11.485], [6.011, 4.016, 11.485], [8.018, 2.007, 11.53], [4.005, 6.02, 11.53], [4.005, 2.007, 11.529], [8.018, 6.02, 11.53], [1.998, 2.008, 12.088], [6.011, 2.008, 12.088], [1.998, 6.021, 12.088], [6.011, 6.021, 12.088], [4.004, 0.0, 12.183], [8.017, 4.013, 12.183], [4.004, 4.013, 12.183], [8.017, 0.0, 12.183], [5.016, 3.004, 13.139], [1.003, 3.004, 13.139], [1.003, 7.017, 13.139], [5.016, 7.017, 13.139], [2.993, 5.026, 13.139], [7.006, 1.012, 13.139], [7.006, 5.026, 13.139], [2.993, 1.012, 13.139], [7.011, 3.012, 13.802], [2.998, 3.012, 13.802], [2.998, 7.025, 13.802], [7.011, 7.025, 13.802], [0.999, 5.018, 13.802], [5.012, 1.005, 13.802], [0.999, 1.005, 13.802], [5.012, 5.018, 13.802], [7.015, 5.02, 15.433], [5.008, 3.012, 15.433], [7.015, 1.006, 15.433], [5.008, 7.025, 15.433], [3.002, 5.02, 15.433], [0.995, 3.012, 15.433], [3.002, 1.006, 15.433], [0.995, 7.025, 15.433], [5.008, 5.018, 16.074], [3.001, 3.012, 16.074], [5.008, 1.004, 16.074], [3.001, 7.025, 16.074], [0.995, 5.018, 16.074], [7.014, 3.012, 16.074], [0.995, 1.004, 16.074], [7.014, 7.025, 16.074], [6.012, 4.015, 17.098], [4.005, 2.008, 17.098], [6.012, 0.002, 17.098], [4.005, 6.022, 17.098], [1.998, 4.015, 17.098], [8.018, 2.008, 17.098], [1.998, 0.002, 17.098], [8.018, 6.022, 17.098], [4.005, 4.015, 17.734], [1.999, 2.009, 17.734], [4.005, 0.002, 17.734], [1.999, 6.022, 17.734], [8.019, 4.015, 17.734], [6.012, 2.009, 17.734], [8.019, 0.002, 17.734], [6.012, 6.022, 17.734], [6.013, 4.016, 19.375], [4.006, 2.009, 19.375], [6.012, 0.003, 19.375], [4.006, 6.022, 19.375], [1.999, 4.016, 19.375], [8.019, 2.009, 19.375], [1.999, 0.002, 19.375], [8.019, 6.022, 19.375], [4.006, 4.015, 20.01], [1.999, 2.008, 20.01], [4.006, 0.002, 20.01], [1.999, 6.022, 20.011], [8.019, 4.015, 20.01], [6.012, 2.008, 20.011], [8.019, 0.002, 20.01], [6.012, 6.022, 20.01], [5.009, 3.012, 21.034], [3.003, 1.005, 21.034], [5.009, 7.025, 21.034], [3.003, 5.018, 21.034], [0.996, 3.012, 21.034], [7.016, 1.005, 21.034], [0.996, 7.025, 21.034], [7.016, 5.018, 21.034], [3.003, 3.012, 21.675], [0.996, 1.006, 21.675], [3.003, 7.026, 21.675], [0.996, 5.019, 21.675], [7.016, 3.012, 21.675], [5.01, 1.006, 21.675], [7.016, 7.026, 21.675], [5.01, 5.019, 21.675]]}, "structure_relaxed_in_r2scan": {"lattice_angstrom": [[8.027, 0.0, 0.0], [0.0, 8.027, 0.0], [-4.028, 2.0, 39.526]], "species": ["Cr", "Cr", "Cr", "Cr", "Cr", "Cr", "Cr", "Cr", "B", "B", "B", "B", "B", "B", "B", "B", "B", "B", "B", "B", "B", "B", "B", "B", "Cr", "Cr", "Cr", "Cr", "Cr", "Cr", "Cr", "Cr", "Ge", "Ge", "Ge", "Ge", "Ge", "Ge", "Ge", "Ge", "Ge", "Ge", "Ge", "Ge", "Ge", "Ge", "Ge", "Ge", "Ge", "Ge", "Ge", "Ge", "Ge", "Ge", "Ge", "Ge", "Ge", "Ge", "Ge", "Ge", "Ge", "Ge", "Ge", "Ge", "Ge", "Ge", "Ge", "Ge", "Ge", "Ge", "Ge", "Ge", "Ge", "Ge", "Ge", "Ge", "Ge", "Ge", "Ge", "Ge", "Ge", "Ge", "Ge", "Ge", "Ge", "Ge", "Ge", "Ge", "Ge", "Ge", "Ge", "Ge", "Ge", "Ge", "Ge", "Ge", "Ge", "Ge", "Ge", "Ge", "Cr", "Cr", "Cr", "Cr", "Cr", "Cr", "Cr", "Cr", "B", "B", "B", "B", "B", "B", "B", "B", "B", "B", "B", "B", "B", "B", "B", "B", "Cr", "Cr", "Cr", "Cr", "Cr", "Cr", "Cr", "Cr", "Cr", "Cr", "Cr", "Cr", "Cr", "Cr", "Cr", "Cr", "B", "B", "B", "B", "B", "B", "B", "B", "B", "B", "B", "B", "B", "B", "B", "B", "Cr", "Cr", "Cr", "Cr", "Cr", "Cr", "Cr", "Cr", "Cr", "Cr", "Cr", "Cr", "Cr", "Cr", "Cr", "Cr", "B", "B", "B", "B", "B", "B", "B", "B", "B", "B", "B", "B", "B", "B", "B", "B", "Cr", "Cr", "Cr", "Cr", "Cr", "Cr", "Cr", "Cr"], "cartesian_positions_angstrom": [[7.032, 7.033, -16.222], [3.019, 3.02, -16.222], [5.024, 1.01, -16.222], [1.011, 5.023, -16.222], [5.022, 5.025, -16.221], [1.009, 1.012, -16.221], [3.021, 7.032, -16.221], [7.034, 3.018, -16.221], [3.023, 1.006, -15.553], [5.02, 3.024, -15.554], [1.007, 7.038, -15.554], [7.037, 5.019, -15.553], [7.037, 1.006, -15.549], [5.02, 7.037, -15.549], [3.024, 5.019, -15.549], [1.006, 3.024, -15.549], [6.03, 2.015, -14.588], [2.016, 6.029, -14.588], [2.014, 2.014, -14.588], [6.027, 6.028, -14.588], [4.021, 8.034, -14.539], [8.035, 8.035, -14.539], [8.034, 4.021, -14.539], [4.022, 4.022, -14.539], [8.035, 6.028, -13.914], [4.021, 2.015, -13.914], [6.028, 4.021, -13.904], [2.015, 8.035, -13.904], [6.028, 8.035, -13.901], [2.015, 4.022, -13.901], [8.035, 2.015, -13.896], [4.021, 6.028, -13.896], [5.99, 2.016, -12.256], [1.977, 6.029, -12.256], [6.065, 6.027, -12.257], [2.052, 2.014, -12.257], [8.036, 3.982, -12.06], [4.022, 7.995, -12.06], [8.033, 0.048, -12.06], [4.019, 4.061, -12.06], [1.295, 6.028, -9.83], [5.308, 2.015, -9.83], [6.741, 6.024, -9.83], [2.727, 2.01, -9.83], [6.023, 8.032, -8.562], [2.01, 4.019, -8.562], [6.024, 4.019, -8.558], [2.01, 8.032, -8.558], [8.03, 3.933, -7.115], [8.029, 0.087, -7.115], [4.017, 7.946, -7.115], [4.016, 4.101, -7.115], [4.014, 6.023, -5.63], [4.014, 2.01, -5.74], [0.001, 6.023, -5.74], [0.001, 2.01, -5.63], [6.02, 2.007, -4.257], [6.02, 6.02, -4.257], [2.007, 2.007, -4.257], [2.007, 6.02, -4.257], [6.02, 4.013, -2.838], [6.02, 8.027, -2.838], [2.007, 4.013, -2.838], [2.007, 8.027, -2.838], [0.0, 0.0, -1.419], [0.0, 4.013, -1.419], [4.013, 0.0, -1.419], [4.013, 4.013, -1.419], [0.0, 2.007, 0.0], [0.0, 6.02, 0.0], [4.013, 2.007, 0.0], [4.013, 6.02, 0.0], [2.007, 6.02, 1.419], [2.007, 2.007, 1.419], [6.02, 6.02, 1.419], [6.02, 2.007, 1.419], [2.007, 8.027, 2.838], [2.007, 4.013, 2.838], [6.02, 8.027, 2.838], [6.02, 4.013, 2.838], [4.013, 4.013, 4.257], [4.013, 0.0, 4.257], [8.027, 4.013, 4.257], [8.027, 0.0, 4.257], [4.011, 6.02, 5.689], [4.011, 2.006, 5.689], [8.024, 6.02, 5.689], [8.024, 2.006, 5.689], [2.004, 6.016, 7.116], [6.017, 2.003, 7.116], [2.004, 2.003, 7.115], [6.017, 6.016, 7.115], [2.003, 4.009, 8.519], [6.016, 4.009, 8.52], [2.003, 8.023, 8.52], [6.016, 8.022, 8.519], [4.008, 0.005, 9.923], [8.022, 4.019, 9.923], [4.008, 4.019, 9.923], [8.022, 0.005, 9.923], [2.001, 4.015, 11.516], [2.001, 0.002, 11.516], [6.014, 0.002, 11.516], [6.014, 4.015, 11.516], [8.021, 2.009, 11.536], [4.008, 6.022, 11.536], [4.007, 2.009, 11.536], [8.021, 6.022, 11.536], [2.001, 2.009, 12.097], [6.014, 2.009, 12.096], [2.001, 6.022, 12.096], [6.014, 6.022, 12.097], [4.007, 0.002, 12.164], [8.02, 4.015, 12.164], [4.007, 4.015, 12.163], [8.02, 0.002, 12.163], [5.017, 3.004, 13.132], [1.004, 3.004, 13.133], [1.004, 7.018, 13.132], [5.017, 7.018, 13.133], [2.997, 5.026, 13.132], [7.011, 1.013, 13.132], [7.011, 5.026, 13.132], [2.997, 1.013, 13.132], [7.012, 3.01, 13.807], [2.999, 3.01, 13.808], [2.999, 7.023, 13.807], [7.012, 7.023, 13.808], [1.002, 5.021, 13.807], [5.015, 1.008, 13.807], [1.002, 1.008, 13.807], [5.015, 5.021, 13.807], [7.017, 5.019, 15.413], [5.009, 3.012, 15.413], [7.018, 1.005, 15.413], [5.01, 7.025, 15.413], [3.004, 5.018, 15.413], [0.996, 3.012, 15.413], [3.004, 1.005, 15.413], [0.996, 7.025, 15.413], [5.012, 5.02, 16.075], [3.002, 3.011, 16.075], [5.011, 1.006, 16.075], [3.002, 7.024, 16.075], [0.998, 5.019, 16.075], [7.016, 3.011, 16.075], [0.998, 1.006, 16.075], [7.016, 7.024, 16.075], [6.014, 4.015, 17.097], [4.007, 2.009, 17.096], [6.013, 0.002, 17.097], [4.007, 6.022, 17.096], [2.0, 4.015, 17.097], [8.02, 2.009, 17.096], [2.0, 0.002, 17.097], [8.02, 6.022, 17.096], [4.007, 4.015, 17.733], [2.0, 2.008, 17.739], [4.007, 0.002, 17.734], [2.0, 6.022, 17.739], [8.02, 4.015, 17.734], [6.013, 2.008, 17.739], [8.02, 0.002, 17.733], [6.013, 6.022, 17.739], [6.013, 4.015, 19.373], [4.007, 2.009, 19.372], [6.014, 0.002, 19.373], [4.007, 6.022, 19.372], [2.0, 4.015, 19.373], [8.02, 2.009, 19.372], [2.0, 0.002, 19.373], [8.02, 6.022, 19.372], [4.007, 4.015, 20.011], [2.0, 2.009, 20.012], [4.007, 0.002, 20.012], [2.0, 6.022, 20.012], [8.02, 4.015, 20.012], [6.014, 2.009, 20.012], [8.02, 0.002, 20.011], [6.014, 6.022, 20.012], [5.01, 3.012, 21.033], [3.004, 1.005, 21.033], [5.01, 7.025, 21.033], [3.004, 5.018, 21.033], [0.996, 3.012, 21.033], [7.017, 1.005, 21.033], [0.996, 7.025, 21.033], [7.017, 5.018, 21.033], [3.004, 3.011, 21.691], [0.996, 1.006, 21.691], [3.004, 7.024, 21.691], [0.996, 5.019, 21.691], [7.017, 3.011, 21.691], [5.01, 1.006, 21.691], [7.017, 7.024, 21.691], [5.009, 5.019, 21.691]]}}, {"contact_face": "(010)", "contact_strains_percent": [-2.2, -2.3], "area_angstrom2": 80.5, "formula": "B80Cr81Ge95", "electron_barrier_eV": 0.64, "hole_barrier_eV": 0.01, "interface_energy_J_per_m2": 2.02, "rough_electron_barriers_at_the_semiconductors_upper_and_lower_faces_from_the_field_in_its_middle_eV": [0.58, 0.7], "k_mesh": [4, 4, 1], "largest_force_eV_per_angstrom": 0.093, "relaxation_settled": true, "thickest_mixed_layer_angstrom": 0.0, "contact_atoms": 161, "contact_atoms_over_3.6_angstrom_from_the_semiconductors": 113, "structure_from_the_learned_potential": {"lattice_angstrom": [[4.013, 8.027, 0.0], [-8.027, 4.013, 0.0], [1.819, 3.056, 42.136]], "species": ["Cr", "Cr", "Cr", "Cr", "Cr", "Cr", "Cr", "Cr", "Cr", "Cr", "B", "B", "B", "B", "B", "B", "B", "B", "B", "B", "B", "B", "B", "B", "B", "B", "B", "B", "B", "B", "Cr", "Cr", "Cr", "Cr", "Cr", "Cr", "Cr", "Cr", "Cr", "Cr", "Cr", "Ge", "Ge", "Ge", "Ge", "Ge", "Ge", "Ge", "Ge", "Ge", "Ge", "Ge", "Ge", "Ge", "Ge", "Ge", "Ge", "Ge", "Ge", "Ge", "Ge", "Ge", "Ge", "Ge", "Ge", "Ge", "Ge", "Ge", "Ge", "Ge", "Ge", "Ge", "Ge", "Ge", "Ge", "Ge", "Ge", "Ge", "Ge", "Ge", "Ge", "Ge", "Ge", "Ge", "Ge", "Ge", "Ge", "Ge", "Ge", "Ge", "Ge", "Ge", "Ge", "Ge", "Ge", "Ge", "Ge", "Ge", "Ge", "Ge", "Ge", "Ge", "Ge", "Ge", "Ge", "Ge", "Ge", "Ge", "Ge", "Ge", "Ge", "Ge", "Ge", "Ge", "Ge", "Ge", "Ge", "Ge", "Ge", "Ge", "Ge", "Ge", "Ge", "Ge", "Ge", "Ge", "Ge", "Ge", "Ge", "Ge", "Ge", "Ge", "Ge", "Ge", "Ge", "Ge", "Cr", "Cr", "Cr", "Cr", "Cr", "Cr", "Cr", "Cr", "Cr", "Cr", "B", "B", "B", "B", "B", "B", "B", "B", "B", "B", "B", "B", "B", "B", "B", "B", "B", "B", "B", "B", "Cr", "Cr", "Cr", "Cr", "Cr", "Cr", "Cr", "Cr", "Cr", "Cr", "Cr", "Cr", "Cr", "Cr", "Cr", "Cr", "Cr", "Cr", "Cr", "Cr", "B", "B", "B", "B", "B", "B", "B", "B", "B", "B", "B", "B", "B", "B", "B", "B", "B", "B", "B", "B", "Cr", "Cr", "Cr", "Cr", "Cr", "Cr", "Cr", "Cr", "Cr", "Cr", "Cr", "Cr", "Cr", "Cr", "Cr", "Cr", "Cr", "Cr", "Cr", "Cr", "B", "B", "B", "B", "B", "B", "B", "B", "B", "B", "B", "B", "B", "B", "B", "B", "B", "B", "B", "B", "Cr", "Cr", "Cr", "Cr", "Cr", "Cr", "Cr", "Cr", "Cr", "Cr"], "cartesian_positions_angstrom": [[-6.436, 3.628, -16.216], [-3.61, 3.227, -16.216], [-6.033, 6.44, -16.216], [-3.207, 6.037, -16.216], [-2.814, 8.848, -16.214], [2.396, 5.235, -16.21], [2.798, 8.04, -16.2], [-0.004, 8.444, -16.201], [-0.81, 2.829, -16.201], [-0.409, 5.636, -16.197], [-4.819, 4.834, -15.591], [-4.422, 7.645, -15.577], [-1.213, 10.053, -15.562], [0.382, 1.216, -15.558], [-1.606, 7.244, -15.553], [-2.002, 4.429, -15.551], [0.785, 4.032, -15.55], [-4.022, 10.451, -15.548], [-2.412, 1.617, -15.544], [1.192, 6.844, -15.539], [-4.614, 6.239, -14.582], [-5.026, 3.435, -14.586], [0.987, 5.434, -14.575], [-1.411, 8.651, -14.573], [-2.205, 3.027, -14.572], [-1.799, 5.833, -14.571], [0.579, 2.632, -14.568], [-4.218, 9.041, -14.556], [1.395, 8.244, -14.535], [-3.826, 11.853, -14.536], [-6.215, 5.057, -13.945], [-3.422, 4.652, -13.915], [-5.821, 7.821, -13.914], [-3.024, 7.43, -13.917], [-2.612, 10.253, -13.912], [0.192, 9.876, -13.906], [2.601, 6.616, -13.906], [-1.0, 1.424, -13.887], [-0.226, 7.036, -13.852], [-0.617, 4.237, -13.813], [-4.673, 6.171, -12.392], [1.055, 5.436, -12.263], [-1.426, 8.773, -12.226], [-2.188, 2.965, -12.223], [-5.039, 3.599, -12.198], [1.412, 8.248, -12.18], [-2.041, 5.906, -12.124], [0.737, 2.45, -12.106], [-4.246, 8.812, -12.079], [-3.865, 11.692, -12.054], [-5.631, 6.112, -10.115], [-1.168, 10.028, -9.928], [-2.647, 2.09, -9.85], [1.139, 5.955, -9.817], [-1.379, 6.004, -9.716], [-5.975, 4.07, -8.696], [1.942, 8.022, -8.608], [1.946, 3.973, -8.582], [-1.912, 8.085, -8.503], [-2.029, 4.017, -8.423], [-3.993, 12.014, -7.251], [-4.023, 8.087, -7.191], [-4.078, 4.112, -7.08], [0.01, 3.898, -7.057], [0.038, 8.037, -7.016], [-0.0, 10.089, -5.666], [-4.019, 6.11, -5.683], [-4.01, 10.059, -5.724], [-0.001, 1.906, -5.68], [0.007, 5.969, -5.671], [2.007, 6.02, -4.257], [-2.007, 2.007, -4.257], [-2.007, 6.02, -4.257], [-2.007, 10.033, -4.257], [-6.02, 6.02, -4.257], [2.007, 8.027, -2.838], [-2.007, 4.013, -2.838], [-2.007, 8.027, -2.838], [-6.02, 4.013, -2.838], [-6.02, 8.027, -2.838], [-4.013, 8.027, -1.419], [0.0, 0.0, -1.419], [0.0, 4.013, -1.419], [0.0, 8.027, -1.419], [-4.013, 4.013, -1.419], [-4.013, 10.033, 0.0], [0.0, 2.007, 0.0], [0.0, 6.02, 0.0], [0.0, 10.033, 0.0], [-4.013, 6.02, 0.0], [-2.007, 6.02, 1.419], [-2.007, 10.033, 1.419], [-6.02, 6.02, 1.419], [2.007, 6.02, 1.419], [-2.007, 2.007, 1.419], [-2.007, 8.027, 2.838], [-6.02, 4.013, 2.838], [-6.02, 8.027, 2.838], [2.007, 8.027, 2.838], [-2.007, 4.013, 2.838], [0.0, 4.013, 4.257], [0.0, 8.027, 4.257], [-4.013, 4.013, 4.257], [-4.013, 8.027, 4.257], [0.0, 0.0, 4.257], [-0.016, 6.026, 5.641], [0.079, 10.028, 5.712], [-4.1, 6.016, 5.706], [-3.957, 10.028, 5.665], [-0.039, 2.011, 5.705], [2.017, 5.99, 7.007], [-2.041, 6.031, 7.037], [-1.932, 10.012, 7.102], [-6.123, 6.014, 7.19], [-1.965, 1.994, 7.259], [-1.995, 7.983, 8.522], [1.919, 4.079, 8.553], [-6.067, 3.962, 8.578], [2.026, 7.869, 8.582], [-1.954, 4.148, 8.588], [-4.049, 8.547, 9.816], [-4.01, 11.079, 9.883], [-4.041, 4.41, 9.91], [0.019, 4.87, 9.974], [-0.007, 7.523, 10.02], [-3.834, 2.061, 10.494], [0.433, 1.718, 12.196], [-1.989, 4.893, 12.35], [-4.336, 8.07, 12.353], [-4.755, 5.227, 12.379], [-1.568, 7.628, 12.398], [-4.02, 11.015, 12.416], [0.768, 4.46, 12.419], [1.188, 7.303, 12.44], [-2.358, 2.085, 12.494], [-1.234, 10.417, 12.498], [2.426, 5.685, 14.066], [-6.006, 6.9, 14.073], [-6.412, 4.07, 14.085], [-2.815, 9.291, 14.094], [2.815, 8.502, 14.106], [-3.217, 6.484, 14.111], [-0.798, 3.283, 14.115], [-0.389, 6.083, 14.128], [-3.613, 3.674, 14.155], [0.004, 8.876, 14.17], [0.415, 1.675, 14.73], [-2.003, 4.881, 14.768], [-4.82, 5.282, 14.776], [-1.61, 7.683, 14.779], [0.816, 4.481, 14.782], [-4.413, 8.091, 14.784], [-4.008, 10.902, 14.786], [1.221, 7.285, 14.789], [-1.203, 10.493, 14.807], [-2.405, 2.072, 14.812], [0.614, 3.07, 15.749], [-7.816, 4.289, 15.752], [-4.616, 6.686, 15.762], [-4.212, 9.496, 15.763], [1.018, 5.882, 15.768], [-1.805, 6.281, 15.771], [-5.019, 3.88, 15.776], [-2.198, 3.481, 15.78], [-1.411, 9.088, 15.783], [1.417, 8.69, 15.787], [-6.219, 5.487, 16.41], [-5.812, 8.29, 16.414], [2.622, 7.087, 16.417], [-2.61, 10.702, 16.42], [-0.988, 1.873, 16.42], [-3.012, 7.888, 16.422], [-0.592, 4.678, 16.422], [-3.409, 5.084, 16.425], [-0.196, 7.483, 16.429], [-3.81, 2.272, 16.439], [0.609, 3.075, 18.052], [1.01, 5.883, 18.055], [-1.8, 6.284, 18.056], [-4.61, 6.685, 18.054], [1.412, 8.693, 18.059], [-1.4, 9.093, 18.059], [-4.208, 9.495, 18.055], [-2.2, 3.476, 18.058], [-5.012, 3.877, 18.057], [-7.819, 4.279, 18.053], [-0.596, 4.679, 18.694], [-0.195, 7.488, 18.696], [-3.006, 7.889, 18.694], [-5.814, 8.291, 18.692], [-3.808, 2.271, 18.698], [-2.605, 10.699, 18.693], [2.615, 7.087, 18.692], [-3.407, 5.08, 18.695], [-6.216, 5.482, 18.691], [-0.997, 1.87, 18.693], [-0.796, 3.274, 19.718], [-0.396, 6.083, 19.719], [-3.206, 6.485, 19.718], [-6.015, 6.886, 19.716], [0.005, 8.893, 19.72], [-2.805, 9.294, 19.718], [2.413, 5.682, 19.717], [-3.607, 3.676, 19.72], [-6.417, 4.078, 19.717], [2.815, 8.492, 19.718], [-2.001, 4.88, 20.355], [-1.6, 7.688, 20.355], [-4.41, 8.09, 20.354], [0.809, 4.478, 20.354], [-1.199, 10.499, 20.355], [-4.008, 10.9, 20.354], [1.21, 7.287, 20.355], [-4.812, 5.282, 20.354], [0.407, 1.67, 20.354], [-2.402, 2.071, 20.355], [-0.796, 3.274, 21.996], [-0.394, 6.083, 21.995], [-3.204, 6.484, 21.994], [-6.015, 6.885, 21.995], [0.007, 8.893, 21.995], [-2.804, 9.294, 21.994], [2.413, 5.682, 21.995], [-3.605, 3.675, 21.995], [-6.416, 4.077, 21.994], [2.815, 8.492, 21.995], [-2.0, 4.878, 22.631], [-1.599, 7.688, 22.628], [-4.411, 8.089, 22.629], [0.807, 4.477, 22.632], [-1.198, 10.498, 22.629], [-4.01, 10.899, 22.629], [1.209, 7.287, 22.631], [-4.811, 5.28, 22.63], [0.405, 1.668, 22.632], [-2.402, 2.07, 22.632], [-2.201, 3.475, 23.657], [-1.799, 6.284, 23.653], [-4.611, 6.685, 23.653], [0.606, 3.073, 23.657], [-1.398, 9.093, 23.652], [-4.211, 9.494, 23.652], [1.008, 5.882, 23.656], [-5.012, 3.876, 23.654], [-7.823, 4.277, 23.654], [1.41, 8.692, 23.657], [-3.405, 5.08, 24.292], [-3.004, 7.89, 24.288], [-5.816, 8.29, 24.295], [-0.596, 4.678, 24.297], [-2.604, 10.699, 24.29], [2.613, 7.086, 24.294], [-0.194, 7.488, 24.293], [-6.217, 5.482, 24.295], [-0.998, 1.87, 24.299], [-3.806, 2.272, 24.294]]}, "structure_relaxed_in_r2scan": {"lattice_angstrom": [[4.013, 8.027, 0.0], [-8.027, 4.013, 0.0], [1.807, 3.067, 42.147]], "species": ["Cr", "Cr", "Cr", "Cr", "Cr", "Cr", "Cr", "Cr", "Cr", "Cr", "B", "B", "B", "B", "B", "B", "B", "B", "B", "B", "B", "B", "B", "B", "B", "B", "B", "B", "B", "B", "Cr", "Cr", "Cr", "Cr", "Cr", "Cr", "Cr", "Cr", "Cr", "Cr", "Cr", "Ge", "Ge", "Ge", "Ge", "Ge", "Ge", "Ge", "Ge", "Ge", "Ge", "Ge", "Ge", "Ge", "Ge", "Ge", "Ge", "Ge", "Ge", "Ge", "Ge", "Ge", "Ge", "Ge", "Ge", "Ge", "Ge", "Ge", "Ge", "Ge", "Ge", "Ge", "Ge", "Ge", "Ge", "Ge", "Ge", "Ge", "Ge", "Ge", "Ge", "Ge", "Ge", "Ge", "Ge", "Ge", "Ge", "Ge", "Ge", "Ge", "Ge", "Ge", "Ge", "Ge", "Ge", "Ge", "Ge", "Ge", "Ge", "Ge", "Ge", "Ge", "Ge", "Ge", "Ge", "Ge", "Ge", "Ge", "Ge", "Ge", "Ge", "Ge", "Ge", "Ge", "Ge", "Ge", "Ge", "Ge", "Ge", "Ge", "Ge", "Ge", "Ge", "Ge", "Ge", "Ge", "Ge", "Ge", "Ge", "Ge", "Ge", "Ge", "Ge", "Ge", "Ge", "Ge", "Cr", "Cr", "Cr", "Cr", "Cr", "Cr", "Cr", "Cr", "Cr", "Cr", "B", "B", "B", "B", "B", "B", "B", "B", "B", "B", "B", "B", "B", "B", "B", "B", "B", "B", "B", "B", "Cr", "Cr", "Cr", "Cr", "Cr", "Cr", "Cr", "Cr", "Cr", "Cr", "Cr", "Cr", "Cr", "Cr", "Cr", "Cr", "Cr", "Cr", "Cr", "Cr", "B", "B", "B", "B", "B", "B", "B", "B", "B", "B", "B", "B", "B", "B", "B", "B", "B", "B", "B", "B", "Cr", "Cr", "Cr", "Cr", "Cr", "Cr", "Cr", "Cr", "Cr", "Cr", "Cr", "Cr", "Cr", "Cr", "Cr", "Cr", "Cr", "Cr", "Cr", "Cr", "B", "B", "B", "B", "B", "B", "B", "B", "B", "B", "B", "B", "B", "B", "B", "B", "B", "B", "B", "B", "Cr", "Cr", "Cr", "Cr", "Cr", "Cr", "Cr", "Cr", "Cr", "Cr"], "cartesian_positions_angstrom": [[-6.42, 3.623, -16.228], [-3.604, 3.221, -16.221], [-6.02, 6.435, -16.228], [-3.202, 6.026, -16.224], [-2.808, 8.839, -16.229], [2.41, 5.226, -16.224], [2.809, 8.036, -16.211], [0.006, 8.432, -16.219], [-0.799, 2.819, -16.214], [-0.402, 5.624, -16.216], [-4.81, 4.827, -15.584], [-4.414, 7.641, -15.575], [-1.201, 10.046, -15.565], [0.398, 1.21, -15.562], [-1.598, 7.23, -15.559], [-1.998, 4.421, -15.552], [0.794, 4.021, -15.555], [-4.007, 10.441, -15.557], [-2.406, 1.608, -15.546], [1.203, 6.835, -15.545], [-4.605, 6.236, -14.579], [-5.013, 3.427, -14.581], [0.989, 5.422, -14.582], [-1.395, 8.637, -14.574], [-2.195, 3.017, -14.569], [-1.798, 5.821, -14.569], [0.595, 2.626, -14.567], [-4.204, 9.032, -14.556], [1.407, 8.232, -14.541], [-3.812, 11.842, -14.539], [-6.194, 5.061, -13.941], [-3.421, 4.656, -13.897], [-5.81, 7.82, -13.913], [-3.015, 7.423, -13.931], [-2.597, 10.24, -13.929], [0.196, 9.86, -13.915], [2.616, 6.604, -13.922], [-0.977, 1.415, -13.895], [-0.214, 7.015, -13.89], [-0.618, 4.226, -13.825], [-4.702, 6.124, -12.338], [1.072, 5.435, -12.261], [-1.404, 8.757, -12.206], [-2.2, 2.909, -12.212], [-5.063, 3.556, -12.19], [1.414, 8.209, -12.162], [-2.038, 5.917, -12.144], [0.734, 2.444, -12.125], [-4.223, 8.827, -12.086], [-3.851, 11.673, -12.049], [-5.655, 6.097, -10.056], [-1.171, 10.088, -9.896], [-2.656, 2.095, -9.808], [1.135, 5.971, -9.802], [-1.387, 6.027, -9.721], [-5.978, 4.077, -8.618], [1.93, 8.026, -8.583], [1.933, 3.991, -8.552], [-1.922, 8.117, -8.514], [-2.029, 4.034, -8.42], [-4.011, 12.011, -7.214], [-4.02, 8.091, -7.177], [-4.059, 4.118, -7.052], [-0.005, 3.921, -7.038], [0.016, 8.038, -7.006], [-0.0, 10.088, -5.661], [-4.017, 6.11, -5.672], [-4.013, 10.054, -5.707], [-0.004, 1.924, -5.672], [0.005, 5.982, -5.662], [2.007, 6.02, -4.257], [-2.007, 2.007, -4.257], [-2.007, 6.02, -4.257], [-2.007, 10.033, -4.257], [-6.02, 6.02, -4.257], [2.007, 8.027, -2.838], [-2.007, 4.013, -2.838], [-2.007, 8.027, -2.838], [-6.02, 4.013, -2.838], [-6.02, 8.027, -2.838], [-4.013, 8.027, -1.419], [0.0, 0.0, -1.419], [0.0, 4.013, -1.419], [0.0, 8.027, -1.419], [-4.013, 4.013, -1.419], [-4.013, 10.033, 0.0], [0.0, 2.007, 0.0], [0.0, 6.02, 0.0], [0.0, 10.033, 0.0], [-4.013, 6.02, 0.0], [-2.007, 6.02, 1.419], [-2.007, 10.033, 1.419], [-6.02, 6.02, 1.419], [2.007, 6.02, 1.419], [-2.007, 2.007, 1.419], [-2.007, 8.027, 2.838], [-6.02, 4.013, 2.838], [-6.02, 8.027, 2.838], [2.007, 8.027, 2.838], [-2.007, 4.013, 2.838], [0.0, 4.013, 4.257], [0.0, 8.027, 4.257], [-4.013, 4.013, 4.257], [-4.013, 8.027, 4.257], [0.0, 0.0, 4.257], [-0.008, 6.028, 5.638], [0.076, 10.026, 5.709], [-4.084, 6.009, 5.701], [-3.946, 10.027, 5.661], [-0.028, 2.013, 5.702], [2.035, 5.991, 6.98], [-2.031, 6.026, 7.03], [-1.922, 10.012, 7.104], [-6.109, 6.002, 7.181], [-1.964, 1.998, 7.249], [-1.969, 7.975, 8.522], [1.964, 4.078, 8.517], [-6.05, 3.956, 8.591], [2.049, 7.865, 8.555], [-1.944, 4.144, 8.588], [-4.024, 8.544, 9.82], [-4.002, 11.081, 9.877], [-4.031, 4.418, 9.952], [0.059, 4.826, 9.931], [0.034, 7.43, 9.933], [-3.864, 2.049, 10.478], [0.408, 1.715, 12.161], [-1.99, 4.912, 12.313], [-4.347, 8.1, 12.348], [-4.757, 5.253, 12.388], [-1.592, 7.629, 12.36], [-4.045, 11.015, 12.405], [0.729, 4.471, 12.399], [1.152, 7.324, 12.413], [-2.35, 2.103, 12.465], [-1.241, 10.424, 12.485], [2.417, 5.687, 14.045], [-6.012, 6.904, 14.042], [-6.411, 4.076, 14.054], [-2.819, 9.296, 14.086], [2.805, 8.501, 14.092], [-3.222, 6.492, 14.095], [-0.805, 3.285, 14.103], [-0.394, 6.084, 14.114], [-3.615, 3.681, 14.132], [0.0, 8.882, 14.15], [0.412, 1.677, 14.708], [-2.008, 4.886, 14.753], [-4.822, 5.289, 14.758], [-1.613, 7.688, 14.764], [0.813, 4.483, 14.761], [-4.42, 8.096, 14.756], [-4.012, 10.905, 14.762], [1.214, 7.286, 14.769], [-1.205, 10.498, 14.778], [-2.411, 2.074, 14.781], [0.611, 3.07, 15.725], [-7.82, 4.291, 15.727], [-4.619, 6.692, 15.738], [-4.218, 9.5, 15.74], [1.012, 5.883, 15.748], [-1.809, 6.285, 15.75], [-5.021, 3.883, 15.75], [-2.204, 3.483, 15.757], [-1.412, 9.093, 15.76], [1.41, 8.693, 15.766], [-6.222, 5.489, 16.392], [-5.817, 8.291, 16.405], [2.615, 7.088, 16.406], [-2.613, 10.708, 16.408], [-0.993, 1.873, 16.406], [-3.016, 7.893, 16.41], [-0.597, 4.679, 16.41], [-3.412, 5.087, 16.416], [-0.2, 7.487, 16.421], [-3.814, 2.276, 16.427], [0.605, 3.077, 18.026], [1.007, 5.888, 18.031], [-1.804, 6.286, 18.033], [-4.614, 6.688, 18.031], [1.408, 8.696, 18.037], [-1.403, 9.096, 18.035], [-4.212, 9.496, 18.029], [-2.205, 3.477, 18.033], [-5.016, 3.878, 18.033], [-7.824, 4.282, 18.028], [-0.598, 4.682, 18.69], [-0.197, 7.491, 18.694], [-3.01, 7.891, 18.69], [-5.817, 8.294, 18.687], [-3.811, 2.274, 18.695], [-2.608, 10.702, 18.688], [2.613, 7.09, 18.688], [-3.41, 5.083, 18.692], [-6.219, 5.484, 18.686], [-0.999, 1.872, 18.69], [-0.799, 3.277, 19.71], [-0.398, 6.086, 19.713], [-3.209, 6.488, 19.712], [-6.018, 6.889, 19.708], [0.003, 8.895, 19.715], [-2.809, 9.297, 19.711], [2.411, 5.685, 19.709], [-3.61, 3.678, 19.712], [-6.42, 4.08, 19.708], [2.814, 8.494, 19.712], [-2.003, 4.881, 20.344], [-1.604, 7.692, 20.342], [-4.413, 8.093, 20.342], [0.806, 4.482, 20.342], [-1.204, 10.5, 20.343], [-4.01, 10.901, 20.341], [1.209, 7.29, 20.343], [-4.815, 5.282, 20.344], [0.404, 1.674, 20.343], [-2.405, 2.074, 20.344], [-0.799, 3.276, 21.994], [-0.398, 6.084, 21.997], [-3.207, 6.487, 21.994], [-6.019, 6.887, 21.995], [0.004, 8.896, 21.998], [-2.806, 9.295, 21.995], [2.41, 5.682, 21.993], [-3.607, 3.678, 21.993], [-6.418, 4.08, 21.992], [2.812, 8.494, 21.997], [-2.002, 4.882, 22.628], [-1.601, 7.69, 22.625], [-4.413, 8.091, 22.624], [0.806, 4.48, 22.628], [-1.2, 10.5, 22.624], [-4.011, 10.901, 22.624], [1.208, 7.29, 22.627], [-4.813, 5.283, 22.626], [0.403, 1.671, 22.628], [-2.404, 2.072, 22.628], [-2.202, 3.477, 23.649], [-1.8, 6.286, 23.649], [-4.613, 6.687, 23.647], [0.604, 3.075, 23.651], [-1.4, 9.096, 23.646], [-4.212, 9.496, 23.644], [1.006, 5.884, 23.648], [-5.013, 3.879, 23.646], [-7.825, 4.279, 23.647], [1.409, 8.694, 23.651], [-3.407, 5.08, 24.299], [-3.007, 7.891, 24.302], [-5.818, 8.292, 24.305], [-0.597, 4.678, 24.307], [-2.605, 10.702, 24.304], [2.612, 7.086, 24.307], [-0.196, 7.491, 24.307], [-6.22, 5.48, 24.303], [-1.0, 1.873, 24.311], [-3.808, 2.275, 24.305]]}}, {"contact_face": "(010)", "contact_strains_percent": [3.1, 3.0], "area_angstrom2": 80.5, "formula": "B72Cr72Ge84", "electron_barrier_eV": 0.58, "hole_barrier_eV": 0.07, "interface_energy_J_per_m2": 1.96, "rough_electron_barriers_at_the_semiconductors_upper_and_lower_faces_from_the_field_in_its_middle_eV": [0.64, 0.53], "depth_of_the_deepest_atom_whose_bonding_differs_from_the_bulks_angstrom": 4.3, "k_mesh": [4, 4, 1], "largest_force_eV_per_angstrom": 0.042, "relaxation_settled": true, "thickest_mixed_layer_angstrom": 0.0, "contact_atoms": 144, "contact_atoms_over_3.6_angstrom_from_the_semiconductors": 90, "structure_from_the_learned_potential": {"lattice_angstrom": [[4.013, 8.027, 0.0], [-8.027, 4.013, 0.0], [-4.951, -2.479, 38.785]], "species": ["Cr", "Cr", "Cr", "Cr", "Cr", "Cr", "Cr", "Cr", "Cr", "B", "B", "B", "B", "B", "B", "B", "B", "B", "B", "B", "B", "B", "B", "B", "B", "B", "B", "Cr", "Cr", "Cr", "Cr", "Cr", "Cr", "Cr", "Cr", "Cr", "Ge", "Ge", "Ge", "Ge", "Ge", "Ge", "Ge", "Ge", "Ge", "Ge", "Ge", "Ge", "Ge", "Ge", "Ge", "Ge", "Ge", "Ge", "Ge", "Ge", "Ge", "Ge", "Ge", "Ge", "Ge", "Ge", "Ge", "Ge", "Ge", "Ge", "Ge", "Ge", "Ge", "Ge", "Ge", "Ge", "Ge", "Ge", "Ge", "Ge", "Ge", "Ge", "Ge", "Ge", "Ge", "Ge", "Ge", "Ge", "Ge", "Ge", "Ge", "Ge", "Ge", "Ge", "Ge", "Ge", "Ge", "Ge", "Ge", "Ge", "Ge", "Ge", "Ge", "Ge", "Ge", "Ge", "Ge", "Ge", "Ge", "Ge", "Ge", "Ge", "Ge", "Ge", "Ge", "Ge", "Ge", "Ge", "Ge", "Ge", "Ge", "Ge", "Ge", "Ge", "Cr", "Cr", "Cr", "Cr", "Cr", "Cr", "Cr", "Cr", "Cr", "B", "B", "B", "B", "B", "B", "B", "B", "B", "B", "B", "B", "B", "B", "B", "B", "B", "B", "Cr", "Cr", "Cr", "Cr", "Cr", "Cr", "Cr", "Cr", "Cr", "Cr", "Cr", "Cr", "Cr", "Cr", "Cr", "Cr", "Cr", "Cr", "B", "B", "B", "B", "B", "B", "B", "B", "B", "B", "B", "B", "B", "B", "B", "B", "B", "B", "Cr", "Cr", "Cr", "Cr", "Cr", "Cr", "Cr", "Cr", "Cr", "Cr", "Cr", "Cr", "Cr", "Cr", "Cr", "Cr", "Cr", "Cr", "B", "B", "B", "B", "B", "B", "B", "B", "B", "B", "B", "B", "B", "B", "B", "B", "B", "B", "Cr", "Cr", "Cr", "Cr", "Cr", "Cr", "Cr", "Cr", "Cr"], "cartesian_positions_angstrom": [[-0.666, 2.015, -16.05], [-3.342, 10.041, -16.05], [0.67, 4.687, -16.048], [-2.004, 6.028, -16.048], [-4.679, 7.37, -16.048], [-6.005, 4.686, -16.044], [1.996, 7.37, -16.045], [-0.663, 8.707, -16.041], [-3.346, 3.348, -16.041], [-4.012, 12.048, -15.44], [-6.684, 6.705, -15.434], [-5.354, 9.364, -15.434], [-1.331, 4.018, -15.432], [-2.679, 8.038, -15.432], [-0.009, 6.709, -15.423], [-4.002, 5.347, -15.423], [-1.333, 10.72, -15.414], [1.336, 9.362, -15.415], [-7.353, 5.361, -14.504], [3.34, 6.695, -14.505], [-2.012, 9.379, -14.489], [-2.0, 2.677, -14.489], [-0.675, 5.361, -14.48], [-3.336, 6.695, -14.48], [-6.019, 8.035, -14.442], [0.66, 8.038, -14.415], [-4.672, 4.018, -14.415], [-5.333, 6.03, -13.845], [1.319, 6.026, -13.845], [-1.363, 7.376, -13.821], [-2.65, 4.678, -13.823], [-2.693, 11.38, -13.813], [2.691, 8.702, -13.814], [-0.001, 10.041, -13.804], [-0.002, 3.339, -13.803], [-4.011, 8.716, -13.805], [-7.208, 5.367, -12.27], [3.211, 6.691, -12.27], [-1.99, 2.598, -12.224], [-2.015, 9.449, -12.225], [-3.368, 6.633, -12.199], [-0.636, 5.412, -12.198], [2.012, 4.022, -12.132], [-4.625, 4.009, -12.09], [0.621, 8.041, -12.09], [-1.994, 6.026, -10.075], [-6.941, 6.018, -9.859], [2.934, 6.035, -9.862], [-2.578, 9.917, -9.79], [-1.43, 2.135, -9.788], [2.011, 4.021, -8.63], [2.13, 8.041, -8.582], [-6.136, 4.012, -8.582], [-1.977, 7.941, -8.521], [-2.023, 4.112, -8.518], [0.07, 8.034, -7.179], [-4.076, 4.014, -7.18], [0.018, 4.138, -7.11], [-4.02, 7.909, -7.115], [4.017, 8.029, -7.011], [0.001, 10.037, -5.727], [-4.027, 5.956, -5.666], [-4.02, 9.974, -5.682], [0.008, 2.07, -5.681], [0.016, 6.092, -5.665], [2.007, 6.02, -4.257], [-2.007, 2.007, -4.257], [-2.007, 6.02, -4.257], [-2.007, 10.033, -4.257], [-6.02, 6.02, -4.257], [2.007, 8.027, -2.838], [-2.007, 4.013, -2.838], [-2.007, 8.027, -2.838], [-6.02, 4.013, -2.838], [-6.02, 8.027, -2.838], [-4.013, 8.027, -1.419], [0.0, 0.0, -1.419], [0.0, 4.013, -1.419], [0.0, 8.027, -1.419], [-4.013, 4.013, -1.419], [-4.013, 10.033, 0.0], [0.0, 2.007, 0.0], [0.0, 6.02, 0.0], [0.0, 10.033, 0.0], [-4.013, 6.02, 0.0], [-2.007, 6.02, 1.419], [-2.007, 10.033, 1.419], [-6.02, 6.02, 1.419], [2.007, 6.02, 1.419], [-2.007, 2.007, 1.419], [-2.007, 8.027, 2.838], [-6.02, 4.013, 2.838], [-6.02, 8.027, 2.838], [2.007, 8.027, 2.838], [-2.007, 4.013, 2.838], [0.0, 4.013, 4.257], [0.0, 8.027, 4.257], [-4.013, 4.013, 4.257], [-4.013, 8.027, 4.257], [0.0, 0.0, 4.257], [-0.03, 6.086, 5.74], [0.004, 9.989, 5.779], [-4.054, 6.016, 5.723], [-3.938, 10.056, 5.708], [-0.056, 1.964, 5.624], [2.063, 6.731, 7.02], [-2.078, 6.713, 7.057], [-1.925, 1.428, 7.092], [-6.144, 5.912, 7.072], [-1.988, 9.283, 7.177], [-6.158, 8.289, 7.738], [-2.234, 6.177, 9.557], [-3.646, 3.548, 9.429], [-1.064, 2.145, 9.527], [-6.29, 4.933, 9.554], [1.785, 7.438, 9.607], [-3.51, 10.239, 9.497], [-0.913, 8.951, 9.587], [-4.812, 7.617, 9.683], [0.343, 4.801, 9.643], [-1.6, 4.21, 11.159], [-4.28, 5.585, 11.165], [-5.626, 2.889, 11.197], [-8.306, 4.231, 11.172], [-2.938, 1.521, 11.186], [-0.263, 6.877, 11.157], [-6.958, 6.878, 11.228], [-2.916, 8.234, 11.203], [-5.613, 9.574, 11.266], [-2.268, 6.226, 11.857], [-3.615, 3.553, 11.768], [-0.939, 2.203, 11.846], [-0.929, 8.901, 11.85], [-6.285, 4.892, 11.856], [1.738, 7.557, 11.864], [-3.604, 10.243, 11.832], [0.408, 4.876, 11.868], [-4.947, 7.57, 11.882], [-2.947, 4.878, 12.777], [-4.273, 2.222, 12.786], [-1.591, 7.56, 12.808], [-1.604, 0.872, 12.807], [-0.276, 3.544, 12.81], [-6.957, 3.553, 12.801], [-5.61, 6.222, 12.815], [1.062, 6.225, 12.824], [-4.26, 8.904, 12.828], [-2.284, 2.882, 13.409], [-4.935, 4.221, 13.416], [-0.942, 5.549, 13.419], [-7.627, 5.552, 13.43], [-2.262, 9.578, 13.425], [-3.601, 6.888, 13.428], [0.4, 8.232, 13.426], [-4.942, 10.915, 13.433], [-6.291, 8.226, 13.442], [-4.276, 2.214, 15.046], [-1.603, 0.874, 15.053], [-6.951, 3.549, 15.052], [-1.602, 7.562, 15.054], [1.073, 6.223, 15.059], [-4.275, 8.901, 15.059], [-2.941, 4.884, 15.045], [-0.266, 3.547, 15.054], [-5.614, 6.223, 15.057], [0.402, 8.231, 15.652], [-4.948, 10.907, 15.655], [-2.27, 9.569, 15.652], [-0.936, 5.555, 15.649], [-6.286, 8.23, 15.659], [-3.609, 6.892, 15.653], [-2.274, 2.88, 15.647], [-7.624, 5.555, 15.654], [-4.946, 4.218, 15.649], [-2.943, 1.544, 16.663], [-8.292, 4.218, 16.666], [-5.615, 2.88, 16.664], [-0.267, 6.893, 16.666], [-5.616, 9.569, 16.67], [-2.94, 8.231, 16.667], [-1.606, 4.218, 16.663], [-6.956, 6.892, 16.668], [-4.277, 5.554, 16.665], [1.739, 7.564, 17.268], [-3.609, 10.239, 17.267], [-0.934, 8.901, 17.266], [0.4, 4.887, 17.268], [-4.947, 7.561, 17.269], [-2.273, 6.224, 17.266], [-0.938, 2.212, 17.267], [-6.285, 4.886, 17.267], [-3.611, 3.549, 17.265], [-2.941, 1.542, 18.897], [-8.292, 4.217, 18.898], [-5.616, 2.88, 18.897], [-0.265, 6.893, 18.897], [-5.616, 9.568, 18.899], [-2.942, 8.23, 18.898], [-1.604, 4.217, 18.897], [-6.954, 6.893, 18.899], [-4.279, 5.555, 18.898], [1.741, 7.561, 19.497], [-3.612, 10.237, 19.497], [-0.936, 8.9, 19.496], [0.403, 4.886, 19.497], [-4.949, 7.562, 19.499], [-2.275, 6.224, 19.496], [-0.936, 2.211, 19.496], [-6.286, 4.886, 19.497], [-3.612, 3.549, 19.496], [-1.604, 0.873, 20.51], [-6.956, 3.549, 20.51], [-4.281, 2.211, 20.509], [1.071, 6.224, 20.51], [-4.28, 8.899, 20.512], [-1.605, 7.562, 20.509], [-0.267, 3.549, 20.509], [-5.618, 6.225, 20.512], [-2.943, 4.887, 20.51], [-4.949, 10.905, 21.115], [-2.275, 9.569, 21.111], [0.403, 8.233, 21.111], [-6.286, 8.232, 21.116], [-3.614, 6.893, 21.116], [-0.937, 5.556, 21.108], [-7.624, 5.556, 21.111], [-4.95, 4.22, 21.115], [-2.276, 2.88, 21.111]]}, "structure_relaxed_in_r2scan": {"lattice_angstrom": [[4.013, 8.027, 0.0], [-8.027, 4.013, 0.0], [-4.948, -2.484, 38.761]], "species": ["Cr", "Cr", "Cr", "Cr", "Cr", "Cr", "Cr", "Cr", "Cr", "B", "B", "B", "B", "B", "B", "B", "B", "B", "B", "B", "B", "B", "B", "B", "B", "B", "B", "Cr", "Cr", "Cr", "Cr", "Cr", "Cr", "Cr", "Cr", "Cr", "Ge", "Ge", "Ge", "Ge", "Ge", "Ge", "Ge", "Ge", "Ge", "Ge", "Ge", "Ge", "Ge", "Ge", "Ge", "Ge", "Ge", "Ge", "Ge", "Ge", "Ge", "Ge", "Ge", "Ge", "Ge", "Ge", "Ge", "Ge", "Ge", "Ge", "Ge", "Ge", "Ge", "Ge", "Ge", "Ge", "Ge", "Ge", "Ge", "Ge", "Ge", "Ge", "Ge", "Ge", "Ge", "Ge", "Ge", "Ge", "Ge", "Ge", "Ge", "Ge", "Ge", "Ge", "Ge", "Ge", "Ge", "Ge", "Ge", "Ge", "Ge", "Ge", "Ge", "Ge", "Ge", "Ge", "Ge", "Ge", "Ge", "Ge", "Ge", "Ge", "Ge", "Ge", "Ge", "Ge", "Ge", "Ge", "Ge", "Ge", "Ge", "Ge", "Ge", "Ge", "Cr", "Cr", "Cr", "Cr", "Cr", "Cr", "Cr", "Cr", "Cr", "B", "B", "B", "B", "B", "B", "B", "B", "B", "B", "B", "B", "B", "B", "B", "B", "B", "B", "Cr", "Cr", "Cr", "Cr", "Cr", "Cr", "Cr", "Cr", "Cr", "Cr", "Cr", "Cr", "Cr", "Cr", "Cr", "Cr", "Cr", "Cr", "B", "B", "B", "B", "B", "B", "B", "B", "B", "B", "B", "B", "B", "B", "B", "B", "B", "B", "Cr", "Cr", "Cr", "Cr", "Cr", "Cr", "Cr", "Cr", "Cr", "Cr", "Cr", "Cr", "Cr", "Cr", "Cr", "Cr", "Cr", "Cr", "B", "B", "B", "B", "B", "B", "B", "B", "B", "B", "B", "B", "B", "B", "B", "B", "B", "B", "Cr", "Cr", "Cr", "Cr", "Cr", "Cr", "Cr", "Cr", "Cr"], "cartesian_positions_angstrom": [[-0.667, 2.011, -16.05], [-3.343, 10.038, -16.05], [0.668, 4.683, -16.048], [-2.005, 6.025, -16.053], [-4.677, 7.367, -16.048], [-6.01, 4.682, -16.042], [2.0, 7.368, -16.042], [-0.662, 8.71, -16.034], [-3.348, 3.34, -16.035], [-4.011, 12.045, -15.42], [-6.682, 6.701, -15.418], [-5.355, 9.362, -15.418], [-1.332, 4.012, -15.42], [-2.678, 8.038, -15.42], [-0.009, 6.706, -15.413], [-4.001, 5.343, -15.413], [-1.335, 10.717, -15.393], [1.338, 9.359, -15.393], [-7.353, 5.356, -14.495], [3.343, 6.693, -14.495], [-2.01, 9.374, -14.474], [-1.999, 2.675, -14.474], [-0.673, 5.353, -14.485], [-3.337, 6.696, -14.485], [-6.018, 8.031, -14.449], [0.662, 8.032, -14.42], [-4.672, 4.017, -14.42], [-5.319, 6.027, -13.839], [1.309, 6.022, -13.839], [-1.364, 7.368, -13.814], [-2.646, 4.681, -13.814], [-2.69, 11.379, -13.795], [2.693, 8.697, -13.796], [0.002, 10.038, -13.781], [0.002, 3.337, -13.802], [-4.013, 8.713, -13.803], [-7.207, 5.388, -12.257], [3.197, 6.661, -12.257], [-2.014, 2.601, -12.195], [-1.996, 9.447, -12.195], [-3.389, 6.61, -12.204], [-0.62, 5.438, -12.204], [2.008, 4.019, -12.118], [-4.649, 4.017, -12.034], [0.64, 8.033, -12.034], [-2.005, 6.023, -10.092], [-6.949, 6.016, -9.833], [2.936, 6.028, -9.834], [-2.572, 9.928, -9.763], [-1.441, 2.116, -9.763], [2.007, 4.015, -8.601], [2.126, 8.019, -8.557], [-6.14, 4.025, -8.557], [-1.976, 7.936, -8.513], [-2.036, 4.107, -8.513], [0.061, 8.022, -7.163], [-4.074, 4.021, -7.164], [0.009, 4.135, -7.101], [-4.021, 7.907, -7.101], [4.013, 8.027, -6.989], [0.0, 10.035, -5.723], [-4.026, 5.96, -5.656], [-4.02, 9.974, -5.679], [0.006, 2.067, -5.679], [0.013, 6.081, -5.656], [2.007, 6.02, -4.257], [-2.007, 2.007, -4.257], [-2.007, 6.02, -4.257], [-2.007, 10.033, -4.257], [-6.02, 6.02, -4.257], [2.007, 8.027, -2.838], [-2.007, 4.013, -2.838], [-2.007, 8.027, -2.838], [-6.02, 4.013, -2.838], [-6.02, 8.027, -2.838], [-4.013, 8.027, -1.419], [0.0, 0.0, -1.419], [0.0, 4.013, -1.419], [0.0, 8.027, -1.419], [-4.013, 4.013, -1.419], [-4.013, 10.033, 0.0], [0.0, 2.007, 0.0], [0.0, 6.02, 0.0], [0.0, 10.033, 0.0], [-4.013, 6.02, 0.0], [-2.007, 6.02, 1.419], [-2.007, 10.033, 1.419], [-6.02, 6.02, 1.419], [2.007, 6.02, 1.419], [-2.007, 2.007, 1.419], [-2.007, 8.027, 2.838], [-6.02, 4.013, 2.838], [-6.02, 8.027, 2.838], [2.007, 8.027, 2.838], [-2.007, 4.013, 2.838], [0.0, 4.013, 4.257], [0.0, 8.027, 4.257], [-4.013, 4.013, 4.257], [-4.013, 8.027, 4.257], [0.0, 0.0, 4.257], [0.013, 6.102, 5.767], [0.005, 10.0, 5.746], [-4.053, 6.019, 5.716], [-3.946, 10.056, 5.738], [-0.03, 1.975, 5.616], [2.065, 6.867, 7.078], [-2.071, 6.695, 7.043], [-1.922, 1.485, 7.043], [-6.13, 5.914, 7.096], [-1.966, 9.255, 7.133], [-6.132, 8.289, 7.707], [-2.274, 6.192, 9.54], [-3.659, 3.532, 9.397], [-1.08, 2.164, 9.478], [-6.279, 4.871, 9.535], [1.806, 7.371, 9.608], [-3.529, 10.22, 9.497], [-0.964, 8.999, 9.582], [-4.823, 7.615, 9.67], [0.35, 4.823, 9.621], [-1.605, 4.192, 11.132], [-4.294, 5.558, 11.154], [-5.63, 2.877, 11.203], [-8.301, 4.217, 11.177], [-2.949, 1.501, 11.163], [-0.253, 6.862, 11.143], [-6.956, 6.86, 11.204], [-2.923, 8.229, 11.2], [-5.604, 9.557, 11.271], [-2.27, 6.212, 11.837], [-3.618, 3.534, 11.775], [-0.936, 2.189, 11.828], [-0.926, 8.884, 11.85], [-6.291, 4.875, 11.848], [1.739, 7.545, 11.863], [-3.61, 10.232, 11.848], [0.414, 4.861, 11.849], [-4.954, 7.555, 11.874], [-2.943, 4.866, 12.754], [-4.273, 2.207, 12.772], [-1.593, 7.541, 12.787], [-1.605, 0.861, 12.784], [-0.273, 3.529, 12.777], [-6.959, 3.542, 12.794], [-5.619, 6.21, 12.794], [1.065, 6.208, 12.805], [-4.264, 8.888, 12.818], [-2.28, 2.87, 13.394], [-4.933, 4.209, 13.41], [-0.939, 5.537, 13.405], [-7.632, 5.541, 13.424], [-2.265, 9.56, 13.424], [-3.604, 6.865, 13.419], [0.4, 8.218, 13.417], [-4.94, 10.907, 13.433], [-6.296, 8.209, 13.44], [-4.275, 2.202, 15.032], [-1.603, 0.866, 15.037], [-6.951, 3.538, 15.039], [-1.602, 7.551, 15.036], [1.069, 6.212, 15.042], [-4.278, 8.888, 15.045], [-2.941, 4.874, 15.026], [-0.267, 3.535, 15.035], [-5.615, 6.213, 15.039], [0.403, 8.221, 15.654], [-4.947, 10.896, 15.66], [-2.27, 9.557, 15.656], [-0.935, 5.545, 15.65], [-6.286, 8.22, 15.663], [-3.608, 6.882, 15.655], [-2.272, 2.87, 15.648], [-7.623, 5.544, 15.658], [-4.945, 4.207, 15.653], [-2.941, 1.534, 16.652], [-8.292, 4.208, 16.656], [-5.613, 2.87, 16.653], [-0.267, 6.883, 16.653], [-5.617, 9.559, 16.658], [-2.939, 8.219, 16.655], [-1.604, 4.207, 16.649], [-6.955, 6.883, 16.656], [-4.276, 5.544, 16.652], [1.741, 7.553, 17.248], [-3.608, 10.228, 17.248], [-0.934, 8.891, 17.248], [0.399, 4.876, 17.248], [-4.946, 7.55, 17.249], [-2.272, 6.211, 17.246], [-0.935, 2.202, 17.246], [-6.283, 4.876, 17.247], [-3.608, 3.54, 17.246], [-2.941, 1.534, 18.89], [-8.291, 4.21, 18.89], [-5.614, 2.872, 18.888], [-0.265, 6.885, 18.889], [-5.615, 9.559, 18.892], [-2.941, 8.222, 18.89], [-1.603, 4.21, 18.887], [-6.952, 6.883, 18.891], [-4.278, 5.548, 18.89], [1.742, 7.553, 19.484], [-3.61, 10.229, 19.483], [-0.935, 8.892, 19.482], [0.405, 4.878, 19.483], [-4.947, 7.554, 19.487], [-2.272, 6.216, 19.483], [-0.933, 2.202, 19.482], [-6.283, 4.878, 19.484], [-3.609, 3.541, 19.483], [-1.602, 0.865, 20.481], [-6.953, 3.54, 20.48], [-4.279, 2.203, 20.481], [1.073, 6.216, 20.482], [-4.278, 8.891, 20.485], [-1.603, 7.554, 20.48], [-0.264, 3.541, 20.48], [-5.615, 6.216, 20.485], [-2.94, 4.879, 20.482], [-4.946, 10.898, 21.101], [-2.273, 9.561, 21.099], [0.401, 8.221, 21.098], [-6.284, 8.223, 21.106], [-3.609, 6.884, 21.106], [-0.934, 5.547, 21.097], [-7.621, 5.547, 21.099], [-4.947, 4.21, 21.101], [-2.268, 2.874, 21.098]]}}], "notes_on_the_results": {"notes": ["at hole barriers under 0.02 eV the Fermi level is inside r²SCAN's own valence band, whose holes may hold the barrier up", "the search could add or remove atoms at the chemical potentials given, as if from a reservoir, and the interface energy includes what that gained; had the two crystals been their only source, with pure elements left over, the same cells would give 1.96 J/m², or less if those elements reacted in turn"]}, "run_times": ["structure search with the learned potential PET-MAD, 5 runs (120 to 256 atoms): 698 to 1,199 s each on 16 vCPUs (AMD EPYC).", "r²SCAN relaxation in our DFT code, 2 runs (196 to 228 atoms): 272 to 513 s each on 16 vCPUs (AMD EPYC, Intel Xeon).", "r²SCAN single point in our DFT code (196 atoms): 545 s on 60 vCPUs (Intel Xeon).", "r²SCAN relaxation in our DFT code (256 atoms): 523 s on 60 vCPUs (Intel Xeon).", "r²SCAN single point in our DFT code, 2 runs (228 to 256 atoms): 495 to 540 s each on 60 vCPUs (Intel Xeon)."]}